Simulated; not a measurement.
{"formula": "Ca2Au3Ga4Al", "space_group": "P-4m2", "property": "electric field gradients and quadrupole couplings", "method": {"name": "r²SCAN", "program": "dft", "known_error": "These runs use's own PAW data, which differ from the ground state's."}, "notes": ["The gradients are for atoms at rest. Vzz is the tensor's principal value of largest size. A coupling is the size of eQVzz/h, for the isotope's tabulated quadrupole moment Q (Stone, IAEA, INDC(NDS)-0833, 2021). A site's number counts its element's sites in the structure's order.", "Spin–orbit coupling is left out, which can move the gradients at and beside Au. In our tests it moved some heavy elements' by next to nothing, and Bi's in Bi₂Se₃ by over half."], "caution": "Some of these results are doubtful; see the notes after them.", "values": {"sites": {"Ca": {"Vzz_1e21_V_per_m2": 1.64, "asymmetry": 0.05, "isotope": "43Ca", "quadrupole_coupling_size_MHz": 1.62, "highest_NQR_line_MHz": 0.347}, "Au1": {"Vzz_1e21_V_per_m2": -4.59, "asymmetry": 0.0, "Vzz_axis": "along c", "isotope": "197Au", "quadrupole_coupling_size_MHz": 60.7, "highest_NQR_line_MHz": 30.3}, "Au2": {"Vzz_1e21_V_per_m2": -12.4, "asymmetry": 0.2, "Vzz_axis": "along c (towards a neighbouring Ga)", "isotope": "197Au", "quadrupole_coupling_size_MHz": 164, "highest_NQR_line_MHz": 82.8}, "Ga1": {"Vzz_1e21_V_per_m2": -3.17, "asymmetry": 0.0, "isotope": "69Ga", "quadrupole_coupling_size_MHz": 13.1, "highest_NQR_line_MHz": 6.55}, "Ga2": {"Vzz_1e21_V_per_m2": -2.52, "asymmetry": 0.0, "isotope": "69Ga", "quadrupole_coupling_size_MHz": 10.4, "highest_NQR_line_MHz": 5.21}, "Ga3": {"Vzz_1e21_V_per_m2": 2.34, "asymmetry": 0.88, "isotope": "69Ga", "quadrupole_coupling_size_MHz": 9.66, "highest_NQR_line_MHz": 5.41}, "Al": {"Vzz_1e21_V_per_m2": -1.46, "asymmetry": 0.0, "isotope": "27Al", "quadrupole_coupling_size_MHz": 5.18, "highest_NQR_line_MHz": 1.56}}}, "structure": {"cell": {"a": 4.184, "c": 11.35}, "sites": [["Ca", "2g", 0, 0.5, 0.2485], ["Au", "1a", 0, 0, 0], ["Au", "2g", 0, 0.5, 0.6389], ["Ga", "1c", 0.5, 0.5, 0.5], ["Ga", "1d", 0, 0, 0.5], ["Ga", "2g", 0, 0.5, 0.8608], ["Al", "1b", 0.5, 0.5, 0]], "relaxed_in": "r²SCAN", "starting_structure": "a calculated one from the Alexandria database"}, "ground_state": {"method": "r²SCAN", "program": "dft", "energy_above_hull_meV_per_atom": 21, "magnetic_order": "none"}, "notes_on_the_results": {"notes": ["At Au1, a coarser mesh of k-points changes the gradient by 5%.", "By Löwdin's projections in the DFT code, Au1's d orbitals hold 9.56 electrons, and dxy + dx²−y² − (dxz + dyz)/2 − dz² is +0.01, with z along the axis of Vzz; Au2's d orbitals hold 9.56 electrons, and dxy + dx²−y² − (dxz + dyz)/2 − dz² is +0.02, with z along the axis of Vzz. These counts move charge from anions to cations, so they compare only between sites with like neighbours, and to about 0.03 electron. A positive imbalance makes Vzz more positive, but uneven p orbitals, which aren't counted, often outweigh it.", "The gradient at Au1 and Au2 is less sure than the known error says. Those of linear gold(I) were 11 to 38% too small, and those of square-planar gold(III) up to 1.9 mm/s off, most of all where the measured one is near zero.", "At Ca, Ga1, Ga2, Ga3 and Al, a coarser mesh of k-points may change the gradient by up to a quarter, or by 0.04 × 10²¹ V/m² where it is small.", "Where the asymmetry is near 1, Vzz's sign and axis say little."]}, "run_times": {"this_property": ["r²SCAN single point with electric field gradients (10 atoms, 1,960 k-points): 87 s on 4 vCPUs (Intel Xeon).", "r²SCAN single point with electric field gradients on a coarser k-mesh as a check (10 atoms, 968 k-points): 56 s on 4 vCPUs (Intel Xeon).", "r²SCAN single point (10 atoms, 432 k-points): 39 s on 4 vCPUs (AMD EPYC).", "Together these used 12 vCPU-minutes."]}}